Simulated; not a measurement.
{"formula": "RhIn6Ge2", "space_group": "P-62m", "property": "Bader charges", "method": {"name": "r²SCAN, with Bader's analysis of the density", "program": "our DFT code", "known_error": "In our tests on over 100 crystals, our DFT code's and VASP's mean charges of an element differed by 0.01 e in the median, and by about 0.3 e at most, in perchlorates, where our DFT code's match a calculation with all the electrons."}, "notes": ["Sites are numbered by element in the order of the structure's list, and are given only where an element's atoms differ by 0.05 e or more.", "A Bader charge is not an oxidation state: in a salt it's usually smaller, and in an alloy it also counts how the atoms share the space.", "Our own script averages the atoms' charges, and gives any maximum of the density on a bond between two like atoms of a non-metal or metalloid to those atoms.", "Electrons between the atoms, as in an electride, count as an atom's unless the density has a maximum there."], "structure": {"cell": {"a": 7.425, "c": 4.153}, "sites": [["Rh", "1a", 0, 0, 0], ["In", "3f", 0.3793, 0, 0], ["In", "3g", 0.748, 0, 0.5], ["Ge", "2d", "1/3", "2/3", 0.5]], "relaxed_in": "r²SCAN", "starting_structure": "a calculated one from the Alexandria database"}, "values": {"mean_charges_e": {"Rh": -1.02, "In": 0.39, "Ge": -0.65}, "charges_of_unlike_sites_e": {"In1": 0.36, "In2": 0.42}, "mean_basin_volumes_Å3": {"Rh": 21.0, "In": 21.5, "Ge": 24.2}}, "ground_state": {"method": "r²SCAN", "program": "our DFT code", "energy_above_hull_meV_per_atom": 103, "magnetic_order": "none"}, "run_times": {"this_property": ["Our DFT code, r²SCAN single point with Bader charges (9 atoms, 588 k-points): 23 s on 4 vCPUs (AMD EPYC)."]}}